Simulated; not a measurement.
{"defect": "a dangling bond on Si, backed by two Si and one Ge", "passivant": "N in place of the Si", "place": "0.8 Å into the Si₀.₅Ge₀.₅ from interface 2, strained Si₀.₅Ge₀.₅(001) under SiO₂", "stack": "SiO₂ on strained Si₀.₅Ge₀.₅(001)", "series": ["one dangling bond's passivants (at H110, a dangling bond on Si, backed by two Si and one Ge) in a stack of SiO₂ on strained Si₀.₅Ge₀.₅(001), by the passivant", "N in place of the Si on the dangling bonds in a stack of SiO₂ on strained Si₀.₅Ge₀.₅(001)", "N in place of the X (X is the site's own atom), at the dangling bond that H110 leaves in a stack of SiO₂ on Si(001) (model 3), and in stacks of the same bonding, by the channel's share of Ge"], "model": "The clean cell has 208 atoms and is 10.9 × 10.9 Å in the plane. It repeats 18 Å of Si₀.₅Ge₀.₅ and 12 Å of amorphous SiO₂, with no vacuum. In the plane the Si₀.₅Ge₀.₅ has r²SCAN's lattice constant of Si (a = 5.444 Å). The alloy is ordered, but its atoms that bond to the film's anions are all Si, and so are those that bear H. Its band edges are those of a 16-atom cell, which in r²SCAN lay within 0.06 eV (about 10% of the gap) of the mean of six random 64-atom ones. The film is one small, fully bonded network of about 2.2 g/cm³, which stands in for the glass. The channel's atoms with one, two and three bonds to O number 2, 5 and 2 at interface 1, and 2, 5 and 0 at interface 2. The cell has the bonds of a model of SiO₂ on Si(001). That is one of 48 networks that were annealed by switching bonds under a model of springs, with six H atoms on chosen sorts of site. The learned potential PET-MAD relaxed the lowest, and r²SCAN chose among eight for a low energy, a clean gap, a small field in the channel and a usual density. The cell was aged until 47 anneals and pushes with PET-MAD proposed nothing that r²SCAN put 0.01 eV lower. r²SCAN then relaxed its atoms and its period. A real interface has many local structures, and this is only one. The disorder of so small a cell leaves a built-in field of about 0.5 V/nm in the film, in HSE06, which shifts its levels with depth.", "method": "Plane-wave PAW DFT in our DFT code, with waves that fade out about a cutoff of 510 eV and end at 561, the one k-point (¼, ¼, ¼) and 0.01 eV of Gaussian smearing. The meta-GGA r²SCAN and the screened hybrid HSE06 each relaxed all the atoms, at a fixed lattice. The learned potential PET-MAD, which knows no charge, relaxed 11 starts of the bare defect and 16 with the passivant, and proposed their forms. Rough neutral single points, and then the relaxed states' orbitals, suggested which charges could be stable with the Fermi level between about -1.6 and 2.5 eV on HSE06's scale below. No charge past ±4 was tried, nor past ±2 in a cell that differs from the clean one only by an O atom or an added H. r²SCAN relaxed the likeliest forms, and any that were built by rule, with the charge +1, 0 or −1 when bare and +1, 0, −1 or −2 with the passivant. HSE06 relaxed the lowest of them, and further starts. Each charge's lowest state was then solved again with a free spin and a search for lower electronic states. A charge counts only if it stays at the defect, and its periodic images are removed by this study's own solution of Komsa and Pasquarello's model for layered dielectrics. The single points are only of the charges that HSE06 holds. So small a cell can't show a shallow level. A layer's band edges are calculated apart, in the same functional on a k-mesh, and lined up by the potential at its inner atoms. They are the bulk material's, and lack a thin layer's confinement, though a monolayer's are those of the lone sheet. A crystal's have r²SCAN's shift from spin–orbit coupling, which nothing else has, and a glass's lie in the tails of its bands. No energy has vibrations or temperature.", "known_errors": "Against 10 measured activation energies of H₂'s reaction with dangling bonds and of the H's loss, with zero-point terms, HSE06 was 0.35 eV off on average (16% of their size). That missed our marks, but beat predicting no change between like cases. The others' mean misses were: HISS 0.36 eV (17%), r²SCAN 0.39 eV (18%). At the Si and Ge of a channel, its barriers counted from H₂ in the gas were on average 0.33 eV too low (21%), and its energies to free an H atom 0.48 eV too high (18%). Some of the measured barriers count from H₂ dissolved in the oxide, which could move that first error by 0.1 eV (6%) either way. Those are all in Si, SiGe, SiC or SiO₂, and no other material's, passivant's or step's energy was checked. r²SCAN's anharmonic X–H stretches were on average 2.6% from 12 measured ones, some of them on free surfaces. That failed our check, as it did no better between like cases than predicting no change. Against 10 measured levels of dangling bonds at Si and SiC under SiO₂, HSE06 was 0.58 eV off on average (28% of the gap). That failed our check, as it did no better between like cases than predicting no change. On Si its +1/0 levels were on average 0.31 eV too low (28%), and its 0/−1 levels 0.13 eV too high (12%). On SiC those of a C adatom over a second-layer C, which may not be the measured centre, were 2.01 eV too high (62%). Against 46 measured levels of main-group defects in bulk crystals, placed in the middle of such stacks' channels, HSE06 gave a value for 43, and was 0.13 eV off on average (7% of the gap). That missed our marks, but beat predicting no change between like cases. Against 24 measured levels of transition metals placed likewise, HSE06 was 0.18 eV off on average (13% of the gap). That passed our check. Against 9 measured levels in insulators, which are less surely assigned, HSE06 gave a value for 7, and was 0.54 eV off on average (8% of the insulator's calculated gap), mostly too low. That missed our marks, but beat predicting no change between like cases. Against 36 measured valence offsets at insulators, HSE06 was 0.73 eV off on average (36% of their size), mostly too low. That missed our marks, but beat predicting no change between like cases. HSE06's isotropic hyperfine couplings were a median of 22% from 9 measured ones. That missed our marks, but beat predicting no change between like cases. This stack's HSE06 barrier for electrons from Si₀.₅Ge₀.₅ into amorphous SiO₂, as a mean over its interfaces, is 0.70 eV (23%) under one laboratory's measurement. A 4×4 k-mesh moved r²SCAN's formation energies of seven defects by up to 0.03 eV (about 1%) in a stack on Si that is 12 Å wide, and a Si vacancy's by 0.18 eV (about 5%) in one of 11 Å. The search for forms had one round unless the method says two, and it can miss a lower one, above all in a glass. After one round, a harder search put some charge over 0.1 eV lower in r²SCAN in 18 of 70 random defects, by 0.55 eV on average (19% of those formation energies) and up to 1.3. After two, a third round did so in 8 of 50 others, by 0.47 eV on average (23% of those formation energies) and up to 1.0. A state with fewer than two unpaired electrons had our DFT code's light search for lower electronic states, and its standard one lowered none of 180 such states. In 139 defects, VASP's r²SCAN levels on the same structures differed by 0.02 eV on average (0.8% of the first layer's HSE06 gap). In 73 cases drawn at random, a wider search from another seed found a passivated form over 0.1 eV lower in r²SCAN for 21, by up to 3.44 eV (74% of its binding energy). In 69 cases, VASP's r²SCAN binding energy on the same structures differed by 0.03 eV on average (0.5%).", "notes": ["At a level outside the gap of Si₀.₅Ge₀.₅, one of the two charges would in time give its carrier to those bands. It stays at the defect here, since this thin cell's gap is wider or its own atoms hold it.", "With the passivant: In HSE06's charge −1 the unpaired carrier is diffuse, with 60% of its spin near the defect and at most 14% on any atom, and the level 0/−1 lies near or past a band edge. So that may be a shallow state which this small cell confines, and whose depth it can't give."], "conventions": "Edges, levels and orbitals count from each functional's own valence edge of Si₀.₅Ge₀.₅, where that layer comes nearest to the bare defect. A built-in field makes that edge vary with depth, which moves any energy that changes the charge. A binding energy is what it takes to remove the passivant, and a reaction energy is negative where passivation gives energy off. A solid element has its r²SCAN structure, a dense k-mesh, and no spin unless it's Cr, Mn, Fe, Co or Ni. An energy at an edge or at mid-gap has the Fermi level there in Si₀.₅Ge₀.₅, and each defect in its lowest held charge. Atoms keep their numbers in the clean stack, added ones follow those, and z runs across the layers. Each near atom is at its periodic image nearest the defect, so a bond may cross the cell's edge. An IAO charge is an atom's charge in our DFT code's intrinsic atomic orbitals.", "band_edges_eV": {"HSE06": {"Si₀.₅Ge₀.₅": {"valence": 0.0, "conduction": 0.74}, "amorphous SiO₂": {"valence": -4.68, "conduction": 2.8}}, "HISS": {"Si₀.₅Ge₀.₅": {"valence": 0.0, "conduction": 0.98}, "amorphous SiO₂": {"valence": -5.21, "conduction": 3.33}}, "TASK": {"Si₀.₅Ge₀.₅": {"valence": 0.0, "conduction": 0.72}, "amorphous SiO₂": {"valence": -4.43, "conduction": 4.07}}, "r²SCAN": {"Si₀.₅Ge₀.₅": {"valence": 0.0, "conduction": 0.42}, "amorphous SiO₂": {"valence": -4.05, "conduction": 2.32}}, "G₀W₀ from HSE06, in the bulk crystal, on HSE06's scale, with no like correction to the defect's levels": {"known_error": "G₀W₀'s edges aren't shown to be better than the hybrids'. It has no vertex terms or vibrations, its gap of Si is 1.41 eV, or 26% over the 1.12 measured at room temperature, and a start from r²SCAN made seven crystals' gaps 6 to 15% narrower.", "Si₀.₅Ge₀.₅": {"valence": -0.55, "conduction": 0.43}}}, "reaction_energy_at_mid-gap_eV": {"exchanging atoms with N₂ molecules and Si": {"HSE06": -0.14, "HISS": 0.07, "r²SCAN": -0.26}}, "effect on the gap of Si₀.₅Ge₀.₅": {"bare, it has a deep level in the gap; with the passivant, it is neutral across the gap": ["HSE06", "HISS", "TASK", "r²SCAN"]}, "lowest_held_charges_as_the_Fermi_level_rises_through_that_gap": {"bare": {"HSE06": ["0", "−1"], "HISS": ["0", "−1"], "TASK": ["0", "−1"], "r²SCAN": ["0", "−1"]}, "passivated": {"HSE06": ["0"], "HISS": ["0"], "TASK": ["0"], "r²SCAN": ["0"]}}, "charge_transition_levels_eV": {"bare": {"+1/0": {"HSE06": -0.44, "HISS": -0.41, "TASK": -0.66}, "0/−1": {"HSE06": 0.41, "HISS": 0.72, "TASK": 0.32, "r²SCAN": 0.2}}, "passivated": {"0/−1": {"HSE06": 0.87, "HISS": 1.2, "TASK": 0.82, "r²SCAN": 0.57}, "−1/−2": {"HSE06": 0.98, "HISS": 1.15, "TASK": 0.67, "r²SCAN": 0.67}}}, "agreement_of_the_functionals": {"all_give_the_reaction_with_the_elements_one_sign": false}, "bare_at_mid-gap_in_HSE06": [{"charge": "0", "net_spin_moment_mu_B": 1, "atoms": [{"atom": "Si7", "bonds_angstrom": {"Si16": 2.35, "Ge15": 2.381, "Si8": 2.4}, "bond_angles_degrees": [106.2, 108.3, 111.8], "iao_charge": 0.01, "iao_charge_in_the_clean_stack": 0.12}], "largest_move_of_a_host_atom_angstrom": {"within 5 Å": 0.1, "beyond": 0.06}, "hirshfeld_spins": {"Si7": 0.57}, "hyperfine_couplings_MHz": [{"atom": "Si7", "isotope": "Si-29", "isotropic": -310.5, "principal_values": [-448.6, -242.9, -239.9]}, {"atom": "Si23", "isotope": "Si-29", "isotropic": -38.9, "principal_values": [-44.3, -36.7, -35.7]}, {"atom": "Si8", "isotope": "Si-29", "isotropic": -22.0, "principal_values": [-33.9, -17.1, -15.1]}, {"atom": "Ge24", "isotope": "Ge-73", "isotropic": -19.0, "principal_values": [-21.0, -18.4, -17.7]}], "localised_orbitals": [{"eV": 0.74, "spin": "down", "filling": 0.0, "share_on_the_near_atoms": 0.71, "largest_shares": {"Si7": 0.38, "Si8": 0.07}}], "included_correction_for_periodic_images_eV": 0.0}], "passivated_in_HSE06": [{"charge": "0", "net_spin_moment_mu_B": 0, "atoms": [{"atom": "N209", "bonds_angstrom": {"Si8": 1.818, "Si16": 1.833, "Ge15": 2.019}, "bond_angles_degrees": [113.5, 115.9, 121.3], "iao_charge": -0.93}], "new_bonds_angstrom": {"Si8–N209": 1.82, "Ge15–N209": 2.02, "Si16–N209": 1.83}, "largest_move_of_a_host_atom_angstrom": {"within 5 Å": 0.42, "beyond": 0.4}, "included_correction_for_periodic_images_eV": 0.0, "near_atoms_angstrom": {"N209": [0.0, 0.0, 0.0], "Si8": [1.19, 1.34, -0.34], "Si16": [0.55, -1.61, 0.67], "Ge15": [-1.79, 0.66, 0.65], "O185": [1.43, 1.85, -1.92], "Ge24": [2.04, -0.72, 2.26], "Si23": [-0.81, 2.07, 2.3], "Ge11": [3.28, 0.67, 0.72], "Si14": [0.53, 3.29, 0.87], "O175": [-2.5, -2.28, -1.5], "Si32": [0.63, 0.7, 3.59], "Si21": [-0.67, -3.2, 2.12], "Si6": [1.63, -3.56, -0.4], "Ge20": [-3.4, -0.73, 2.01], "O186": [-0.61, -2.24, -3.33], "Si4": [-3.67, 1.74, -0.63], "Si128": [-2.21, -2.19, -3.1]}}, {"charge": "−1", "net_spin_moment_mu_B": 1, "atoms": [{"atom": "N209", "bonds_angstrom": {"Si8": 1.795, "Si16": 1.84, "Ge15": 2.042}, "bond_angles_degrees": [111.5, 115.2, 123.5], "iao_charge": -0.97}], "new_bonds_angstrom": {"Si8–N209": 1.79, "Ge15–N209": 2.04, "Si16–N209": 1.84}, "largest_move_of_a_host_atom_angstrom": {"within 5 Å": 0.46, "beyond": 0.33}, "hirshfeld_spins": {"Si16": 0.14, "Ge15": 0.1, "N209": 0.07, "Si6": 0.06}, "hyperfine_couplings_MHz": [{"atom": "Si16", "isotope": "Si-29", "isotropic": -276.1, "principal_values": [-289.0, -271.6, -267.6]}, {"atom": "N209", "isotope": "N-14", "isotropic": 124.2, "principal_values": [121.7, 123.2, 127.7]}, {"atom": "Ge15", "isotope": "Ge-73", "isotropic": -91.8, "principal_values": [-96.4, -89.7, -89.1]}, {"atom": "Si30", "isotope": "Si-29", "isotropic": -68.1, "principal_values": [-75.5, -65.6, -63.2]}], "localised_orbitals": [{"eV": 0.8, "spin": "up", "filling": 1.0, "share_on_the_near_atoms": 0.56, "largest_shares": {"Si16": 0.12, "Ge15": 0.09, "N209": 0.07, "Si21": 0.06}}], "included_correction_for_periodic_images_eV": 0.01}, {"charge": "−2", "net_spin_moment_mu_B": 0, "atoms": [{"atom": "N209", "bonds_angstrom": {"Si8": 1.675, "Si16": 1.681}, "bond_angles_degrees": [134.0], "iao_charge": -1.09}], "new_bonds_angstrom": {"Si8–N209": 1.68, "Si16–N209": 1.68}, "largest_move_of_a_host_atom_angstrom": {"within 5 Å": 0.58, "beyond": 0.16}, "localised_orbitals": [{"eV": 0.6, "spin": "both", "filling": 1.0, "share_on_the_near_atoms": 0.53, "largest_shares": {"Ge15": 0.24, "N209": 0.12, "Si4": 0.06, "Ge20": 0.05}}], "included_correction_for_periodic_images_eV": 0.09}], "higher_forms_with_the_passivant": {"charge −2": {"r²SCAN": [{"eV_higher": 0.51, "net_spin_moment_mu_B": 0, "new_bonds_angstrom": {"Si8–N209": 1.68, "Ge15–N209": 1.82}}]}}, "charges_tried_and_not_held_with_the_passivant": {"HSE06": {"+1": "a hole lay in the stack's own filled states, wholly or in part"}, "r²SCAN": {"+1": "a hole lay in the stack's own filled states, wholly or in part"}}, "run_times": ["r²SCAN relaxation in our DFT code, 19 runs (207 to 208 atoms): 57 to 1,060 s each on 16 vCPUs (AMD EPYC, Intel Xeon, Intel Xeon 6975P-C).", "search of the defect's forms with the learned potential PET-MAD, 2 runs (207 atoms): 154 to 177 s each on 16 vCPUs (AMD EPYC, Intel Xeon).", "r²SCAN single point with a search for lower states in our DFT code, 9 runs (207 to 208 atoms): 107 to 323 s each on 16 vCPUs (AMD EPYC).", "r²SCAN rough single points on the proposed forms in our DFT code, 3 runs (207 atoms): 33 to 101 s each on 16 vCPUs (AMD EPYC, AMD EPYC 9755, Intel Xeon 6975P-C).", "HSE06 relaxation in our DFT code, 5 runs (207 to 208 atoms): 292 to 971 s each on 16 vCPUs (AMD EPYC, Intel Xeon 6975P-C).", "HSE06 single point with a search for lower states in our DFT code, 3 runs (207 to 208 atoms): 31 to 39 s each on one H200.", "HSE06 relaxation in our DFT code (207 atoms): 25 s on one H200.", "HSE06 relaxation in our DFT code, 2 runs (207 atoms): 15 to 22 s each on one H100.", "HSE06 single point with a search for lower states in our DFT code (207 atoms): 37 s on one H100.", "HISS single point with a search for lower states in our DFT code, 3 runs (207 to 208 atoms): 53 to 64 s each on one H100.", "HISS single point with a search for lower states in our DFT code (207 atoms): 49 s on one H200.", "TASK single point with a search for lower states in our DFT code, 7 runs (207 to 208 atoms): 99 to 520 s each on 16 vCPUs (AMD EPYC, Intel Xeon Platinum 8259CL).", "HSE06 single point with a search for lower states in our DFT code, 3 runs (207 atoms): 736 to 1,520 s each on 32 vCPUs (Intel Xeon).", "HISS single point with a search for lower states in our DFT code, 3 runs (207 atoms): 497 to 1,415 s each on 32 vCPUs (AMD EPYC, AMD EPYC 9755)."]}